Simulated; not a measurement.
{"formula": "KPO3", "space_group": "P2_1/c", "property": "Bader charges", "method": {"name": "r²SCAN, with Bader's analysis of the density", "program": "our DFT code", "known_error": "In our tests on over 100 crystals, our DFT code's and VASP's mean charges of an element differed by 0.01 e in the median, and by about 0.3 e at most, in perchlorates, where our DFT code's match a calculation with all the electrons."}, "notes": ["Sites are numbered by element in the order of the structure's list, and are given only where an element's atoms differ by 0.05 e or more.", "A Bader charge is not an oxidation state: in a salt it's usually smaller, and in an alloy it also counts how the atoms share the space.", "Our own script averages the atoms' charges, and gives any maximum of the density on a bond between two like atoms of a non-metal or metalloid to those atoms.", "The remaining notes are on the crystal's structure and ground state.", "The gap in r²SCAN is typically 20 to 30% too narrow, by our tests."], "values": {"mean_charges_e": {"K": 0.9, "P": 3.84, "O": -1.58}, "charges_of_unlike_sites_e": {"O1": -1.56, "O2": -1.56, "O3": -1.56, "O4": -1.62, "O5": -1.61, "O6": -1.56}, "mean_basin_volumes_Å3": {"K": 20.2, "P": 3.0, "O": 17.9}}, "structure": {"cell": {"a": 10.27, "b": 4.562, "c": 14.079, "beta": 101.05}, "sites": [["K", "4e", 0.0661, 0.2198, 0.1735], ["K", "4e", 0.3944, 0.7361, 0.6314], ["P", "4e", 0.2157, 0.2006, 0.4448], ["P", "4e", 0.3122, 0.6988, 0.3475], ["O", "4e", 0.0826, 0.2238, 0.3815], ["O", "4e", 0.2002, 0.7173, 0.2631], ["O", "4e", 0.236, 0.2289, 0.0495], ["O", "4e", 0.276, 0.6249, 0.939], ["O", "4e", 0.3238, 0.1236, 0.8954], ["O", "4e", 0.448, 0.7255, 0.8335]], "relaxed_in": "r²SCAN", "starting_structure": "a calculated one from the Materials Project"}, "ground_state": {"method": "r²SCAN", "program": "our DFT code", "energy_above_hull_meV_per_atom": 0, "magnetic_order": "none"}, "notes_on_the_results": {"notes": ["The basins leave out 5% of the cell, where the density is under 0.001 electrons per bohr³."]}, "run_times": {"this_property": ["Our DFT code, r²SCAN single point with Bader charges (40 atoms, 60 k-points): 28 s on 16 vCPUs (AMD EPYC)."]}}